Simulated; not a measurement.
{"reaction": "[CuF₃(H₂O)₃]⁻ + F⁻ ⇌ [CuF₄(H₂O)]²⁻ + 2 H₂O", "what": "Binding of F⁻, to give Cu(II) with 4 × fluoride, at a net charge of −2", "ligand": {"name": "fluoride", "as_a_neutral_molecule": "HF", "SMILES_without_its_movable_protons,_and_with_its_donors_numbered": "[F-:1]"}, "about": "An equilibrium in water at 25 °C and infinite dilution, of the sort that decides what wet etches, cleans and polishes dissolve and keep in solution. A complex here has one central atom, and is given in its lowest form found, with whatever number of bound waters that has. Ions and ligands are crossed to fill series, so many of these species would really precipitate, polymerise or react further, or form too slowly to be seen, and none of that is considered.", "series": ["Binding of F⁻, to give M(II) with 4 × fluoride, at a net charge of −2", "Binding of L, with a charge of −1, to give Cu(II) with 4 × L, at a net charge of −2", "Binding of F⁻, to give Cu(II) with n × fluoride, at a net charge of +2 − n"], "method": {"solvent": "There are two models of the water, both inside a continuum. The fuller one gives each solute 12 explicit outer waters, beyond any that are bound to its centre. The other has no outer waters. The continuum has no hydrogen bonds, and hydrates small or highly charged ions too weakly, so without outer waters a reaction that neutralises charge is often too favourable by many powers of ten.", "structures": "The learned potential OrbMol-v2, with a cheap continuum and corrections from DFT, searched the number of bound waters, the donors, the protons' places, the shape and the conformation. The lowest forms were then relaxed in B3LYP-D4 by PySCF, in C-PCM water with SMD's radii, with def2-SVP on H to F, def2-TZVP on heavier atoms (less the main groups' f functions), and diffuse functions on N, chalcogens and halogens. They were ranked by their free energy in ωB97M-V, the main method, less 8 kJ/mol for each bound water, which is our estimate of its gain from outer waters. The lowest was given outer waters, as were any close second and any likely form with one or two more bound waters, which may last only among outer ones. The lowest of those was then taken, by that method and the potential's vibrations, or by DFT's own where those were in doubt. It's used in every method. The model with no outer waters uses the form from which that cluster was begun, which needn't be its own lowest. Except under its clusters, a species is described below as it is with no outer waters.", "outer_waters": "The learned potential searched about 250 arrangements of the outer waters on that form, and B3LYP-D4 relaxed the whole of the likeliest cluster in which the solute keeps its protons and ligands. Its vibrations are from one-sided differences of DFT's forces, less the potential's estimate of their anharmonic error. A solute X has the chemical potential of X(H₂O)₁₂, less that of (H₂O)₁₂ at a twelfth of the liquid's concentration. One minimum so stands for the liquid's many arrangements. Bound waters may come off as it relaxes, which leaves more than 12 outer ones, and those further ones are subtracted at water's own chemical potential. The solute's conformation isn't searched again among the waters, so it may keep an inner hydrogen bond that they would really open. A free ligand, or an ion with only water's ligands, usually has the mean of two or three independent searches. Any CCSD(T) value with outer waters is ωB97M-V's, plus what CCSD(T) changes in the reaction without them, in which each proton is for this counted as H₃O⁺ less H₂O. There is none if a species has another form among the waters.", "free_energies": "All methods share the terms for nuclear motion: a rigid rotor with B3LYP-D4's unscaled harmonic vibrations, from differences of its forces, with Grimme's free-rotor entropy for modes under about 100 cm⁻¹. Small imaginary wavenumbers, which waters' nearly free turns often give, count as real. The terms include the spin's multiplicity and the symmetry number, which for a complex and its clusters is that of its donors on the nearest ideal polyhedron, halved if it's chiral and its ligand isn't. A linear complex has the whole molecule's, if that is larger. Other forms, conformers and orbital degeneracy aren't counted. Solutes are at 1 mol/L, and water is the pure liquid.", "stand_ins": "So it searched again, with a closed-shell element standing in for the centre, for the forms and outer waters of [CuF₃(H₂O)]⁻, and for the forms and outer waters of [CuF₄]²⁻. DFT relaxed both results with the real element, and the second was taken if it was clearly lower or a new form.", "energies": "Final energies are single points by PySCF, in the def2-TZVPD basis with density fitting, in SMD's continuum of water at 25 °C, with SMD18's radii for Br and I and at least 2 Å for each metal. Elements past Kr have def2's scalar-relativistic core potentials, and there is no other relativity, no spin–orbit coupling and no counterpoise correction. The second continuum is C-PCM, with 1.2 times the van der Waals radii (1.32 Å for H, and at least 2.4 Å for metals) and no surface tensions. The values in a vacuum are on the same structures. There most ions with two or more negative charges don't bind their last electrons, which only the basis holds in. Open shells are unrestricted. Several fillings of the centre's open shell were tried where its levels lie close.", "water": "With outer waters, a water molecule's chemical potential is the step from (H₂O)₁₂ to (H₂O)₁₃, by the means of about 16 searches of each. Without them, it's that of one molecule in the continuum, at 55.34 mol/L.", "properties": "Charges, spins and Wiberg's bond orders are of ωB97M-V's orbitals in SMD, in intrinsic atomic orbitals that are built on the free atoms' Hartree–Fock orbitals. The frontier levels are that calculation's too, where the lowest empty one is often a diffuse state, and the dipole is about the centre of mass.", "tests": "Of 464 species that were searched again with twice the starts, 13 came out over 14 kJ/mol lower with outer waters, which is 2.5 powers of ten in a constant, and 13 as much higher. The largest fall was 25 kJ/mol. Of 925 searches of outer waters on ions that had several, 1 ended over 25 kJ/mol above their middle one, or the lower of two. Such a stray is left out, but wouldn't be noticed in a complex with a ligand, which nearly always has only one. In 189 reactions with no outer waters, ωB97M-V/def2-QZVPPD was 2.9 kJ/mol from the main method on average (4.2% of their free energies' mean size). In 189 reactions with no outer waters, ωB97M-V by Psi4 was 0.9 kJ/mol from the main method on average (1.3% of their free energies' mean size).", "runs": "The runs below include those on rival forms, whose warnings needn't apply to the forms that are used."}, "results": [{"model": "with 12 outer waters", "equation": "[CuF₃(H₂O)₃]⁻ + F⁻ ⇌ [CuF₄(H₂O)]²⁻ + 2 H₂O", "known_error": "Against 553 binding constants that were measured, or follow from measured constants, ωB97M-V's values with 12 outer waters were 2.5 powers of ten off on average (50% of their mean size), with a mean error of +1.8. The other methods' average misses were: PBE0-D3(BJ) 3.3, r²SCAN-D4 2.9, CCSD(T) 2.5 (on 131). Between like-charged cases that differ only in the ion or the ligand, the 2741 changes were off by 67% of their measured mean size, and 92% of the 1754 of a power of ten or more had the right sign. Within one oxidation state, the 2708 changes were off by 67% of their measured mean size, and 92% of the 1736 of a power of ten or more had the right sign. The check of ωB97M-V, whose marks were 2 powers of ten, 50% and 85%, was missed. For the 270 with a ligand that we class, like this one, as binding by one donor, the mean error was +0.3, with a standard deviation of 1.9. For the 12 with this case's charges, the mean error was −0.8, with a standard deviation of 2.0. For the 59 with this ion, the mean error was +2.8, with a standard deviation of 2.0. For the 44 with this ligand, the mean error was +0.1, with a standard deviation of 1.5.", "scatter": "Independent searches of one solute's outer waters scatter by about 6 kJ/mol, which here is a standard deviation of about 1.5 in the value.", "log₁₀ K of binding": {"ωB97M-V": -0.7, "PBE0-D3(BJ)": -1.0, "r²SCAN-D4": -1.1}, "agreement": "The 3 methods agree in sign, and span 0.4. They share the structures and the model of the water, whose errors aren't in that spread."}, {"model": "with no outer waters", "equation": "[CuF₃(H₂O)]⁻ + F⁻ ⇌ [CuF₄]²⁻ + H₂O", "known_error": "Against 553 binding constants that were measured, or follow from measured constants, ωB97M-V's values with no outer waters were 9.3 powers of ten off on average (185% of their mean size), with a mean error of +9.3. The other methods' average misses were: PBE0-D3(BJ) 10.0, r²SCAN-D4 10.1, LC-ωPBE-D3(BJ) 10.4, CCSD(T) 9.1 (on 188). Between like-charged cases that differ only in the ion or the ligand, the 2741 changes were off by 121% of their measured mean size, and 93% of the 1754 of a power of ten or more had the right sign. Within one oxidation state, the 2708 changes were off by 120% of their measured mean size, and 93% of the 1736 of a power of ten or more had the right sign. The check of ωB97M-V, whose marks were 2 powers of ten, 50% and 85%, was missed. For the 270 with a ligand that we class, like this one, as binding by one donor, the mean error was +6.9, with a standard deviation of 5.1. For the 12 with this case's charges, the mean error was +3.5, with a standard deviation of 5.4. For the 59 with this ion, the mean error was +9.6, with a standard deviation of 5.4. For the 44 with this ligand, the mean error was +14.4, with a standard deviation of 3.7.", "log₁₀ K of binding": {"ωB97M-V": 6.9, "PBE0-D3(BJ)": 6.8, "r²SCAN-D4": 7.7, "LC-ωPBE-D3(BJ)": 6.4}, "agreement": "The 4 methods agree in sign, and span 1.3, or 19% of ωB97M-V's value. They share the structures and the model of the water, whose errors aren't in that spread.", "in_another_continuum": {"ωB97M-V in C-PCM": 6.2}}], "free_energy's_parts_kJ_per_mol": {"ωB97M-V energy in a vacuum": 217.3, "ωB97M-V SMD solvation": -258.3, "B3LYP-D4 nuclear motion, with spin and symmetry": 1.7, "total with no outer waters": -39.3, "ωB97M-V change to the model with outer waters": 43.2, "total with 12 outer waters": 3.9}, "species": [{"species": "[CuF₃(H₂O)]⁻", "spin": "doublet", "spins_tried": ["doublet"], "ωB97M-V_⟨S²⟩": 0.752, "coordination_number": 4, "shape": "square planar", "opposite_each_other": ["F and F", "F and H₂O"], "bonds_to_the_centre": [{"donor": "F", "B3LYP-D4_lengths_Å": [1.889, 1.89, 1.892], "ωB97M-V_bond_orders": [0.23, 0.23, 0.24]}, {"donor": "H₂O", "B3LYP-D4_lengths_Å": [2.047], "ωB97M-V_bond_orders": [0.15]}], "ωB97M-V_charges_e": {"Cu": 1.48, "F, on average": -0.85, "H₂O": 0.08}, "ωB97M-V_spin_on_the_centre": 0.76, "most_positive_proton": {"on": "O", "ωB97M-V_charge_e": 0.434, "B3LYP-D4_bond_length_Å": 0.972}, "ωB97M-V_levels_eV": {"highest filled": -10.341, "lowest empty": 0.241}, "ωB97M-V_dipole_D": 9.52, "ωB97M-V_SMD_solvation_energy_kJ_per_mol": -329.3, "B3LYP-D4_zero_point_energy_kJ_per_mol": 76.4, "symmetry_number": 2, "searched": {"relaxations by the learned potential": 704, "constitutions ranked by DFT": 24, "forms that DFT began to relax": 25}, "other_forms": [{"form": "[CuF₃(H₂O)₂]⁻", "spin": "doublet", "shape": "square pyramidal", "donors": {"F": 3, "H₂O": 2}, "free_energy_above_it_with_no_outer_waters_kJ_per_mol": {"ωB97M-V": 2.9, "PBE0-D3(BJ)": 6.5, "r²SCAN-D4": 3.5, "LC-ωPBE-D3(BJ)": 8.2}}], "forms_compared_with_outer_waters": {"about": "Each is from its own search, and as DFT left it. Their free energies are by ωB97M-V and the learned potential's vibrations, and are unsure by about 10 kJ/mol. ", "forms": [{"form": "[CuF₃(H₂O)₃]⁻", "spin": "doublet", "shape": "octahedral", "donors": {"F": 3, "H₂O": 3}, "free_energy_kJ_per_mol": 0}, {"form": "[CuF₃(H₂O)₂]⁻", "spin": "doublet", "shape": "square pyramidal", "donors": {"F": 3, "H₂O": 2}, "free_energy_kJ_per_mol": 1}, {"form": "[CuF₃(H₂O)₂]⁻", "spin": "doublet", "shape": "trigonal bipyramidal", "donors": {"F": 3, "H₂O": 2}, "free_energy_kJ_per_mol": 1}]}, "its_clusters_with_outer_waters": [{"its_form_in_this_cluster": {"form": "[CuF₃(H₂O)₃]⁻", "spin": "doublet", "shape": "octahedral", "donors": {"F": 3, "H₂O": 3}}, "hydrogen_bonds_given_to_the_outer_waters": 5, "hydrogen_bonds_taken_from_them": 7, "ωB97M-V_charge_on_them_e": -0.14, "B3LYP-D4_bonds_to_the_centre_Å": {"F": [1.952, 1.953, 1.954], "H₂O": [2.015, 2.475, 2.575]}, "ωB97M-V_chemical_potential_less_that_with_no_outer_waters_kJ_per_mol": -58.0}]}, {"species": "F⁻", "spin": "singlet", "ωB97M-V_most_negative_donor's_charge_e": -1.0, "ωB97M-V_levels_eV": {"highest filled": -10.196, "lowest empty": 3.901}, "ωB97M-V_dipole_D": 0.0, "ωB97M-V_SMD_solvation_energy_kJ_per_mol": -358.7, "B3LYP-D4_zero_point_energy_kJ_per_mol": 0.0, "symmetry_number": 1, "its_clusters_with_outer_waters": [{"hydrogen_bonds_given_to_the_outer_waters": 0, "hydrogen_bonds_taken_from_them": 5, "ωB97M-V_charge_on_them_e": -0.36, "ωB97M-V_chemical_potential_less_that_with_no_outer_waters_kJ_per_mol": -73.5}, {"hydrogen_bonds_given_to_the_outer_waters": 0, "hydrogen_bonds_taken_from_them": 4, "ωB97M-V_charge_on_them_e": -0.35, "ωB97M-V_chemical_potential_less_that_with_no_outer_waters_kJ_per_mol": -68.4}, {"hydrogen_bonds_given_to_the_outer_waters": 0, "hydrogen_bonds_taken_from_them": 4, "ωB97M-V_charge_on_them_e": -0.33, "ωB97M-V_chemical_potential_less_that_with_no_outer_waters_kJ_per_mol": -70.5}]}, {"species": "[CuF₄]²⁻", "spin": "doublet", "spins_tried": ["doublet"], "ωB97M-V_⟨S²⟩": 0.752, "coordination_number": 4, "shape": "square planar", "bonds_to_the_centre": [{"donor": "F", "B3LYP-D4_lengths_Å": [1.918, 1.918, 1.919, 1.92], "ωB97M-V_bond_orders": [0.21, 0.21, 0.21, 0.21]}], "ωB97M-V_charges_e": {"Cu": 1.48, "F, on average": -0.87}, "ωB97M-V_spin_on_the_centre": 0.77, "ωB97M-V_levels_eV": {"highest filled": -9.778, "lowest empty": 0.827}, "ωB97M-V_dipole_D": 0.02, "ωB97M-V_SMD_solvation_energy_kJ_per_mol": -915.5, "B3LYP-D4_zero_point_energy_kJ_per_mol": 15.7, "B3LYP-D4_symmetric_stretch_of_the_bonds_to_the_centre_cm⁻¹": 436, "symmetry_number": 8, "searched": {"relaxations by the learned potential": 704, "constitutions ranked by DFT": 16, "forms that DFT began to relax": 23}, "B3LYP-D4_harmonic_wavenumbers_cm⁻¹": "57 193 231 236 251 317 436 450 452", "B3LYP-D4_atoms_Å": "Cu 0.000 0.000 0.000; F -0.429 1.720 -0.736; F 1.178 0.829 1.267; F -1.180 -0.827 -1.265; F 0.425 -1.720 0.738", "its_clusters_with_outer_waters": [{"its_form_in_this_cluster": {"form": "[CuF₄(H₂O)]²⁻", "spin": "doublet", "shape": "square pyramidal", "donors": {"F": 4, "H₂O": 1}}, "hydrogen_bonds_given_to_the_outer_waters": 2, "hydrogen_bonds_taken_from_them": 10, "ωB97M-V_charge_on_them_e": -0.55, "B3LYP-D4_bonds_to_the_centre_Å": {"F": [1.936, 1.938, 1.954, 1.957], "H₂O": [2.344]}, "ωB97M-V_chemical_potential_less_that_with_no_outer_waters_kJ_per_mol": -94.7}], "the_first_cluster's_B3LYP-D4_atoms_Å": "Cu 0.000 0.000 0.000; F 1.823 0.512 -0.404; F 0.080 1.038 1.654; F -1.905 -0.327 0.305; F -0.173 -0.714 -1.793; O 0.582 -2.031 1.016; O -2.790 3.455 -0.301; H 0.436 -2.664 0.280; H 1.554 -1.935 1.113; H -2.464 3.231 0.605; H -3.189 2.620 -0.630; O 3.197 -0.988 1.337; H 2.819 -0.387 0.653; H 2.852 -0.613 2.178; O -3.576 0.964 -1.296; H -3.003 0.427 -0.696; H -4.461 0.575 -1.239; O 1.626 3.306 1.542; H 1.126 2.465 1.627; H 1.742 3.388 0.565; O -1.581 0.975 -3.271; H -1.019 0.324 -2.785; H -2.414 0.972 -2.754; O -0.730 3.394 -2.168; H -0.980 2.554 -2.623; H -1.410 3.484 -1.458; O -0.330 -3.339 -1.317; H -1.223 -3.343 -0.906; H -0.245 -2.410 -1.636; O -3.427 0.453 2.426; H -2.867 0.123 1.690; H -3.089 1.357 2.566; O -1.839 2.823 2.216; H -1.132 2.164 2.022; H -1.351 3.642 2.465; O -0.193 5.028 2.595; H 0.084 5.227 3.502; H 0.539 4.472 2.216; O 1.825 3.054 -1.207; H 0.907 3.194 -1.548; H 1.861 2.092 -0.993; O 1.777 0.103 3.499; H 1.115 0.463 2.862; H 2.171 0.883 3.916; O -2.740 -2.859 0.033; H -3.535 -2.832 -0.520; H -2.469 -1.916 0.137"}], "run_times": ["a search by a learned potential (OrbMol-v2, with a cheap continuum), with single points by B3LYP-D4 in C-PCM water in PySCF, 3 runs (3 to 11 atoms): 18 to 140 s each on 8 vCPUs (AMD EPYC).", "relaxation of the likeliest forms by B3LYP-D4 in C-PCM water, in PySCF, 8 runs (8 to 13 atoms): 248 to 651 s each on 8 vCPUs (AMD EPYC, Intel Xeon).", "a search by a learned potential (OrbMol-v2, with a cheap continuum), with single points and forces by B3LYP-D4 in C-PCM water in PySCF, 2 runs (11 to 13 atoms): 122 to 142 s each on 8 vCPUs (AMD EPYC, Intel Xeon).", "a search by a learned potential (OrbMol-v2, with a cheap continuum and a closed-shell stand-in for the centre), with single points by B3LYP-D4 in C-PCM water in PySCF (10 atoms): 100 s on 8 vCPUs (AMD EPYC).", "a search by a learned potential (OrbMol-v2, with a cheap continuum and a closed-shell stand-in for the centre), with single points and forces by B3LYP-D4 in C-PCM water in PySCF, 3 runs (8 to 13 atoms): 115 to 149 s each on 8 vCPUs (AMD EPYC, Intel Xeon).", "relaxation of the likeliest forms by B3LYP-D4 in C-PCM water, in PySCF (3 atoms): 17 s on 4 vCPUs (AMD EPYC).", "vibrations by B3LYP-D4 in C-PCM water, in PySCF, 4 runs (3 to 10 atoms): 5 to 227 s each on 4 vCPUs (AMD EPYC).", "def2-TZVPD single points in PySCF, in four functionals in SMD water, and in ωB97M-V also in C-PCM and a vacuum, 8 runs (1 to 10 atoms): 8 to 248 s each on 4 vCPUs (AMD EPYC).", "a search for forms with more bound waters by a learned potential (OrbMol-v2, with a cheap continuum), with single points by B3LYP-D4 in C-PCM water in PySCF, 2 runs (11 to 13 atoms): 41 to 42 s each on 8 vCPUs (AMD EPYC, Intel Xeon).", "a search of outer waters by a learned potential (OrbMol-v2, with a cheap continuum), 8 runs (37 to 49 atoms): 357 to 1,022 s each on 32 vCPUs (AMD EPYC, Intel Xeon).", "relaxation with outer waters by B3LYP-D4 in C-PCM water, in PySCF, 13 runs (37 to 49 atoms): 219 to 1,521 s each on 16 vCPUs (AMD EPYC, Intel Xeon).", "a search of outer waters by a learned potential (OrbMol-v2, with a cheap continuum), with a closed-shell stand-in for the centre, 5 runs (41 to 49 atoms): 472 to 1,258 s each on 32 vCPUs (AMD EPYC, Intel Xeon).", "def2-TZVPD single points in PySCF, in three functionals in SMD water, 5 runs (41 to 49 atoms): 678 to 1,267 s each on 16 vCPUs (AMD EPYC, Intel Xeon).", "vibrations with outer waters by B3LYP-D4 in C-PCM water, in PySCF, 7 runs (37 to 47 atoms): 590 to 2,037 s each on 32 vCPUs (AMD EPYC, Intel Xeon).", "single point by B3LYP-D4 in C-PCM water, in PySCF (1 atoms): 10 s on 4 vCPUs (AMD EPYC).", "def2-TZVPD single points in PySCF, in three functionals in SMD water, 3 runs (37 atoms): 510 to 528 s each on 8 vCPUs (AMD EPYC)."]}